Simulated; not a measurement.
{"formula": "Y2TaC2", "space_group": "C2/c", "property": "relaxed structure and formation energy", "method": {"name": "r²SCAN", "program": "dft", "known_error": "On alloys and other crystals with few anions or none in our tests, it missed measured formation enthalpies by 0.05 eV per atom and volumes by 1.5% on average. Its competing phases and elements may have used any of our builds. Put on one zero, their energies agreed within 0.13 meV per atom in nine of ten, but about one magnetic run in fifty ended in another state."}, "notes": ["A learned potential took the relaxation's first steps, and DFT finished it. No distortion of lower symmetry was looked for, except any that an order of spins or orbitals brings, so the crystal may be unstable against one.", "The values with spin–orbit coupling rest on a further run, with no atom moved. All the others leave it out.", "The hull is built from a list of measured and predicted phases of these elements, in the same method. Most of those were relaxed by a learned potential and then loosely by DFT, which in a few left the potential's cell as it was.", "In our tests the cohesive energies of 22 transition metals missed by 0.4 eV per atom on average, and a compound carries its elements' errors in proportion.", "The states at the Fermi level are averaged over about 0.1 eV.", "A label such as Y1 counts that element's sites, in the structure's order.", "The formation energy is relative to hcp Y (ferromagnetic in r²SCAN, unlike the real metal; the moments lower that metal by about 40 meV per Y atom), bcc Ta and graphite."], "values": {"formation_energy_eV_per_atom": -0.568, "energy_above_hull_meV_per_atom": 0, "cohesive_energy_eV_per_atom": 6.85, "band_gap_eV": 0.0, "states_at_fermi_level_per_eV_per_atom": 0.39, "unenhanced_sommerfeld_coefficient_mJ_per_K2_per_mol_of_atoms": 0.92, "density_g_per_cm3": 7.34, "volume_Å3_per_atom": 17.31, "magnetic_order": "none", "formation_energy_with_spin_orbit_eV_per_atom": -0.567, "band_gap_with_spin_orbit_eV": 0.0, "states_at_fermi_level_with_spin_orbit_per_eV_per_atom": 0.39, "dimensions_of_bonding": 3, "is_polar": false, "nearest_neighbours_Å": {"Ta–C": 2.09, "Y–C": 2.5}, "neighbours": {"Y1": "4 C at 2.50 Å, 4 Ta (2 at 3.26 and 2 at 3.50 Å) and 7 Y at 3.36 to 3.48 Å", "Y2": "4 C (2 at 2.54 and 2 at 2.56 Å), 5 Ta (1 at 3.26, 2 at 3.57 and 2 at 3.66 Å) and 7 Y (2 at 3.36, 1 at 3.42 and 4 at 3.48 Å)", "Ta": "4 C (2 at 2.09 and 2 at 2.23 Å), 2 Ta at 3.10 Å and 9 Y at 3.26 to 3.66 Å", "C": "2 Ta at 2.09 and 2.23 Å (91° apart) and 4 Y (2 at 2.50, 1 at 2.54 and 1 at 2.56 Å)"}, "lowest_mixture_of_other_formulas": [{"formula": "Y2Ta2C3", "space_group": "C2/m", "share_of_atoms": 0.7, "formation_energy_eV_per_atom": -0.614, "structure_is_from": "Alexandria"}, {"formula": "Y2C", "space_group": "R-3m", "share_of_atoms": 0.3, "formation_energy_eV_per_atom": -0.418, "structure_is_from": "the Materials Project"}], "energy_above_that_mixture_meV_per_atom": -13}, "structure": {"cell": {"a": 5.883, "b": 10.563, "c": 5.83, "beta": 107.11}, "sites": [["Y", "4e", 0, 0.0829, 0.25], ["Y", "4e", 0, 0.7595, 0.25], ["Ta", "4e", 0, 0.4504, 0.25], ["C", "8f", 0.2181, 0.4251, 0.9977]], "relaxed_in": "r²SCAN", "before_relaxation": {"source": "a guess, made by putting other elements into another crystal's structure, and relaxing or resizing it with learned potentials", "space_group": "P-1", "cell": {"a": 5.809, "b": 5.892, "c": 6.08, "alpha": 61.03, "beta": 81.81, "gamma": 73.07}, "sites": [["Y", "2i", 0.2405, 0.2495, 0.4837], ["Y", "2i", 0.2535, 0.5774, 0.8381], ["Ta", "2i", 0.2497, 0.9527, 0.0923], ["C", "2i", 0.0016, 0.7028, 0.1515], ["C", "2i", 0.4985, 0.1419, 0.1551]]}}, "notes_on_the_results": {"notes": ["The crystal's relaxation began in space group P-1 with 10 atoms in the primitive cell, and ended within 0.03 Å of the higher symmetry of space group C2/c.", "Through its 4 C, Y1 shares edges with 3 Y and 2 Ta, and corners with 6 Y (Y–C–Y 83 to 169°) and 4 Ta. Through its 4 C, Y2 shares edges with 3 Y and 1 Ta, and corners with 6 Y (Y–C–Y 83 to 169°) and 6 Ta. Through its 4 C, Ta shares edges with 3 Y and 2 Ta, and corners with 10 Y.", "No other structure of this formula was found to lie lower.", "No lower state came from starting with parallel or opposed spins."]}, "run_times": {"relaxation_and_ground_state": ["The learned potential PET-MAD, first guess at the structure, which DFT may not use (10 atoms): 11 s on 4 vCPUs (AMD EPYC).", "r²SCAN single point (10 atoms, 4×4×4 k-mesh, spin-polarised): 17 s on 4 vCPUs (AMD EPYC).", "r²SCAN single point, 10 runs (light settings): from 7 s (10 atoms, 210 k-points) to 23 s (20 atoms, 105 k-points, spin-polarised) on 16 vCPUs (AMD EPYC), summing to 2.5 min.", "r²SCAN relaxation, 2 runs (10 atoms): 13 s (252 k-points, 7 steps) and 17 s (560 k-points, 2 steps) on 16 vCPUs (AMD EPYC).", "r²SCAN single point with band energies (10 atoms, 7×7×7 k-mesh, bands at 729 k-points): 18 s on 16 vCPUs (AMD EPYC).", "r²SCAN single point with density of states (10 atoms, 5×5×5 k-mesh, 10×10×10 k-mesh for the density of states): 12 s on 16 vCPUs (AMD EPYC).", "r²SCAN+SOC single point with density of states (10 atoms, 5×5×5 k-mesh, 10×10×10 k-mesh for the density of states): 47 s on 16 vCPUs (AMD EPYC).", "Together these used 70 vCPU-minutes."]}}